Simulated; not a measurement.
{"material": "amorphous Be₀.₆Hf₀.₄O₁.₄ on 4H-SiC", "family": "amorphous insulators on GaN and silicon carbide", "design": {"channel": "4H-SiC", "host": "Be", "guest": "Hf", "share": 0.4, "nitrogen": 0}, "what": "band alignment of amorphous Be₀.₆Hf₀.₄O₁.₄ on 4H-SiC(0001)", "method": "The line-up is the mean of 10 stacks in r²SCAN, and the insulator's edges are the median of 6 vibrating cells in dielectric-dependent PBE0. All were quenched with the learned potential PET-MAD. The channel's edges are HSE06's, with spin–orbit coupling. The code is our DFT code, but for the channel's lattice and spin–orbit shift and the permittivity, which are VASP's. The interfaces are abrupt, with no interlayer. A stack has a gap if r²SCAN gives it over 0.3 eV at its one k-point. The others are averaged in, and the barriers are unsound if they are the majority. The optical permittivity is from r²SCAN in VASP.", "check_against_measurements": {"summary": "Barriers for holes were compared with 18 photoemission values from three groups, mostly of simple oxides on GaN. A change of insulator within one group's values was 0.63 eV off, against 1.03 eV for predicting no change, but among the metal oxides alone it was hardly better than predicting no change. Barriers for electrons failed the same check (1.6 eV off, no better than no change), and oxynitrides, the interface's own dipole and the other properties are unchecked.", "properties": {"barrier for holes": {"bar": "missed, with an error in a change of 0.63 eV, where 0.5 was allowed and predicting no change gives 1.03", "least_change_taken_as_resolved": "0.65 eV"}}, "failed": {"barrier for electrons": "an error in a change of 1.63 eV, against a bar of 0.50 and 1.60 for predicting no change"}}, "known_limit": "Against 12 measured cases on GaN and SiC, ten of this method's conduction edges were within about 0.8 eV, as often high as low. MgO's was about 3 eV too low, and that of an oxide of Al and Ti 1.5 eV too high. So a change in the barrier for electrons between insulators was no better than predicting none.", "caveats": ["By our own rule, a cell is partly crystallised if its cations' strongest Bragg peak is over half a perfect crystal's. Glassy ones have 0.15 to 0.4 of it, and some lie between.", "The hybrid's gaps of these glasses can miss those of real films by about 2 eV either way. Silica's is 9.9 eV against a measured 8.9 (Afanas'ev and Stesmans, 2000), and MgO's barriers on GaN are 2.3 eV for holes and 0.1 for electrons, against a measured 1.2 and 2.8 (Supardan and colleagues, 2019)."], "percent_of_stacks_with_a_gap": 100.0, "channel_gap_ev": 3.137, "values": {"electron_barrier_ev": 1.395, "hole_barrier_ev": 2.42, "insulator_gap_ev": 6.953, "density_g_cm3": 6.359, "optical_permittivity": 3.496}, "standard_errors_of_sampling": {"electron_barrier_ev": 0.133, "hole_barrier_ev": 0.099, "insulator_gap_ev": 0.116, "density_g_cm3": 0.053, "optical_permittivity": 0.023}, "partly_crystallised_but_counted_with_the_rest": {"stacks": "0 of 10", "cells_of_the_glass": "0 of 6"}, "definitions": "The barrier for holes is the channel's valence edge less the insulator's, and that for electrons is the insulator's conduction edge less the channel's. By our own rule, the glass's valence edge passes over one filled level for every 20 anions, which in oxides usually puts it 0.2 to 0.7 eV under the highest, and with nitrogen can put it further. Its conduction edge passes over up to as many empty levels that are spread over fewer than ten atoms.", "run_times": ["r²SCAN and HSE06 on the channel's crystal in our DFT code (8 atoms): 8 s on 16 vCPUs (Intel Xeon).", "melt, quench and vibrations of the glass with PET-MAD, 6 runs (120 atoms): 1,316 to 4,186 s each on 4 vCPUs (AMD EPYC, Intel Xeon).", "r²SCAN relaxation of the glass in our DFT code, 6 runs (120 atoms): 196 to 1,055 s each on 16 vCPUs (AMD EPYC, Intel Xeon).", "levels of the glass in our DFT code, once with HSE06 and twice with dielectric-dependent PBE0, 6 runs (120 atoms): 458 to 954 s each on 16 vCPUs (AMD EPYC, Intel Xeon).", "melt and quench of the insulator on the channel with PET-MAD, 10 runs (288 atoms): 1,137 to 2,599 s each on 16 vCPUs (AMD EPYC).", "r²SCAN relaxation of the stack in our DFT code, 10 runs (384 atoms): 212 to 496 s each on 16 vCPUs (Intel Xeon)."]}